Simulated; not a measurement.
{"material": "amorphous C₄₆Si₂₃H₁₇N₁₄ at 1.939 g/cm³", "family": "covalent amorphous films", "design": {"base": "C", "second": "H", "second_percent": 17, "third": "N", "third_percent": 14, "fourth": "Si", "fourth_percent": 23, "packing": 70}, "nominal_atomic_percent": {"C": 46.0, "H": 17.0, "N": 14.0, "Si": 23.0}, "method": "One cell of this glass, which learned potentials quenched from the melt and DFT then relaxed. One cell's values scatter about the glass's. Springs hindered gas molecules from forming while it was hot, and where there is Si they also hinder any O from bonding to C or H. The density is an input. So fast a quench leaves far more dangling bonds than a real film has, and the composition may really crystallise or unmix. VASP then calculated the cells in r²SCAN+rVV10 at one k-point, without spin. A cell counts as relaxed if no force is over 0.15 eV/Å. A learned potential proposes how the ions follow a strain or a field, and directions in which it slides are pinned. That can leave one cell's modulus a fifth too high. The moduli are Voigt's averages, an upper bound. Neighbours are counted within 0.4 Å of the sum of their covalent radii but not across four-membered rings, and their means are over the atoms other than hydrogen. The mean bond length averages each kind of bond's median, and leaves out bonds to hydrogen. The formation energy is from the elements' crystals and molecules, whose runs had their own cutoff and k-meshes, with no correction. The electrons' responses are plain r²SCAN's. The spectrum is of independent electrons on a finer mesh, with the empty bands raised by HSE06's shift. The index is at 633 nm, from ε∞ in a finite field, with that spectrum's dispersion. A defect's absorption can pull a cell's index below √ε∞.", "check_against_measurements": {"summary": "Against measurements on deposited films, at their measured densities, this method's mean error, and its root-mean-square error in a change, were: Young's modulus 15% high and 31% (9 cases, and 4 with no value); index 31% high and 76% (10 cases, and 7 with no value); dielectric constant κ 4% low and 23% (13 cases, and 1 with no value). Over amorphous materials of all sorts, they were 1% high and 2% for 50 bond lengths, and 1% high and 13% for 53 coordination numbers. The index did no better than predicting no change. No formation energy or thermal conductivity was compared.", "properties": {"Young's modulus": {"bar": "missed, with an error in a change of 31%, against a bar of 22% and 143% for predicting no change", "least_change_taken_as_resolved": "37%"}, "dielectric constant κ": {"bar": "missed, with an error in a change of 23%, against a bar of 15% and 40% for predicting no change", "least_change_taken_as_resolved": "27%"}, "mean bond length": {"bar": "missed, with an error in a change of 2.7% among films, against a bar of 2% and 22% for predicting no change", "least_change_taken_as_resolved": "4%"}, "mean coordination number": {"bar": "missed, with an error in a change of 13% (15% among films), against a bar of 10% and 69% for predicting no change", "least_change_taken_as_resolved": "17%"}}, "failed": {"refractive index": "an error in a change of 76%, against a bar of 3.5% and 18% for predicting no change"}}, "atoms_in_the_cell": {"C": 53, "H": 19, "N": 17, "Si": 26}, "density_g_per_cm3": 1.939, "youngs_modulus_gpa": 90.055, "mean_coordination": 3.219, "mean_bond_length_angstrom": 1.681, "formation_energy_ev_per_atom": 0.069, "pressure_gpa": -1.463, "bulk_modulus_gpa": 51.601, "shear_modulus_gpa": 37.239, "failures": [], "structure_from_the_learned_potential": {"cubic_cell_side_angstrom": 11.162, "positions_angstrom": {"C": [[2.839, 8.947, 1.459], [7.678, 0.262, 3.1], [5.448, 1.574, 5.845], [9.623, 0.56, 1.011], [1.292, 1.516, 5.401], [4.813, 7.762, 0.648], [10.228, 6.825, 0.712], [10.715, 9.72, 9.498], [9.32, 9.152, 0.877], [6.977, 3.629, 1.637], [10.252, 8.068, 1.41], [8.644, 2.616, 0.322], [11.113, 8.691, 2.4], [4.663, 3.47, 0.024], [9.922, 10.419, 1.331], [8.877, 8.338, 6.393], [3.166, 8.864, 10.227], [4.815, 0.218, 6.223], [0.589, 0.101, 2.688], [2.309, 3.442, 8.339], [7.333, 0.666, 10.991], [6.411, 2.627, 3.803], [9.986, 8.864, 6.183], [1.739, 9.454, 5.036], [6.994, 0.348, 4.296], [3.9, 2.523, 10.628], [10.0, 2.789, 0.432], [3.626, 8.462, 6.689], [7.754, 7.701, 6.72], [2.648, 5.199, 11.022], [7.034, 6.864, 7.301], [3.008, 5.683, 0.926], [5.996, 7.951, 0.027], [7.516, 3.584, 0.383], [5.486, 4.371, 10.35], [7.699, 1.338, 2.223], [3.894, 10.696, 5.456], [8.263, 1.221, 0.816], [6.496, 5.885, 8.06], [0.784, 9.078, 9.779], [3.109, 9.531, 5.735], [7.102, 2.561, 2.59], [10.569, 1.603, 1.138], [3.018, 1.48, 0.127], [0.414, 1.378, 2.068], [2.006, 9.722, 9.981], [6.851, 4.298, 10.448], [0.904, 1.122, 6.686], [3.668, 8.618, 0.305], [2.806, 8.06, 2.474], [6.091, 11.112, 0.107], [11.011, 10.121, 2.2], [6.313, 1.517, 4.628]], "H": [[5.222, 0.485, 10.862], [6.95, 10.656, 4.961], [6.817, 7.286, 0.284], [10.044, 5.409, 5.201], [5.905, 10.93, 1.164], [6.292, 4.432, 1.892], [5.884, 3.543, 4.055], [3.624, 0.013, 4.495], [8.306, 8.969, 1.268], [4.682, 8.272, 6.426], [4.641, 2.284, 5.608], [9.483, 2.144, 6.197], [8.168, 10.497, 2.85], [1.014, 2.213, 2.42], [2.125, 9.756, 1.333], [4.749, 3.537, 1.101], [2.486, 3.794, 7.303], [3.542, 0.954, 0.931], [2.162, 1.964, 0.603]], "N": [[1.128, 6.411, 4.193], [0.48, 11.009, 7.115], [10.498, 4.593, 2.728], [9.266, 0.896, 8.491], [5.262, 9.606, 8.758], [3.457, 6.016, 8.333], [7.777, 3.277, 7.808], [7.794, 9.842, 9.467], [3.588, 0.748, 8.652], [6.425, 0.912, 8.323], [10.602, 3.272, 8.278], [10.682, 3.972, 11.154], [0.728, 5.655, 9.105], [4.984, 3.39, 7.971], [9.178, 5.409, 9.254], [0.827, 1.147, 9.411], [1.13, 7.814, 7.416]], "Si": [[7.674, 4.737, 8.85], [2.325, 0.389, 9.868], [3.784, 2.472, 8.817], [0.371, 7.39, 8.977], [9.259, 2.419, 7.623], [4.988, 5.077, 8.579], [2.518, 5.524, 4.894], [9.539, 6.905, 10.081], [10.613, 4.524, 9.431], [6.29, 2.398, 7.445], [1.379, 3.418, 5.006], [2.6, 6.903, 6.919], [7.8, 0.393, 9.21], [2.284, 5.054, 9.256], [3.954, 8.573, 8.584], [5.006, 11.134, 8.015], [6.258, 9.49, 10.171], [1.343, 0.019, 4.311], [4.005, 6.665, 2.095], [10.81, 0.104, 8.687], [1.324, 8.036, 3.564], [10.645, 5.171, 1.239], [0.531, 9.282, 6.495], [9.156, 9.076, 10.114], [11.069, 5.114, 4.176], [0.894, 2.345, 8.186]]}}, "structure_relaxed_by_dft": {"cubic_cell_side_angstrom": 11.162, "positions_angstrom": {"C": [[2.844, 8.982, 1.493], [7.648, 0.269, 3.074], [5.453, 1.583, 5.834], [9.603, 0.561, 0.984], [1.318, 1.522, 5.427], [4.805, 7.762, 0.707], [10.22, 6.818, 0.703], [10.714, 9.66, 9.471], [9.293, 9.154, 0.862], [6.979, 3.652, 1.623], [10.245, 8.072, 1.394], [8.622, 2.61, 0.29], [11.105, 8.696, 2.388], [4.613, 3.533, 0.086], [9.905, 10.419, 1.3], [8.933, 8.325, 6.361], [3.171, 8.804, 10.261], [4.802, 0.221, 6.211], [0.557, 0.119, 2.69], [2.329, 3.441, 8.445], [7.363, 0.619, 10.961], [6.414, 2.643, 3.797], [10.006, 8.903, 6.088], [1.754, 9.475, 5.028], [6.982, 0.35, 4.284], [3.95, 2.514, 10.678], [9.986, 2.783, 0.389], [3.611, 8.462, 6.666], [7.868, 7.627, 6.726], [2.646, 5.288, 11.06], [7.087, 6.834, 7.297], [2.992, 5.743, 0.986], [5.99, 7.948, 0.069], [7.512, 3.604, 0.368], [5.466, 4.409, 10.379], [7.672, 1.348, 2.205], [3.922, 10.69, 5.412], [8.249, 1.216, 0.807], [6.48, 5.886, 8.034], [0.808, 9.051, 9.755], [3.102, 9.538, 5.713], [7.098, 2.58, 2.579], [10.555, 1.606, 1.105], [3.049, 1.471, 0.166], [0.397, 1.394, 2.042], [2.034, 9.692, 9.973], [6.838, 4.313, 10.435], [0.948, 1.113, 6.717], [3.668, 8.605, 0.352], [2.806, 8.099, 2.512], [6.099, 11.1, 0.087], [11.001, 10.133, 2.173], [6.312, 1.525, 4.621]], "H": [[5.267, 0.518, 10.817], [6.942, 10.651, 4.943], [6.838, 7.304, 0.307], [10.036, 5.459, 5.189], [5.891, 10.955, 1.151], [6.287, 4.455, 1.866], [5.903, 3.566, 4.068], [3.709, 11.113, 4.408], [8.291, 8.963, 1.279], [4.673, 8.288, 6.411], [4.632, 2.282, 5.614], [9.501, 2.133, 6.166], [8.132, 10.499, 2.81], [1.011, 2.233, 2.365], [2.163, 9.821, 1.37], [4.58, 3.68, 1.16], [2.492, 3.796, 7.409], [3.547, 0.911, 0.97], [2.191, 1.969, 0.63]], "N": [[1.142, 6.373, 4.15], [0.54, 10.997, 7.147], [10.463, 4.576, 2.711], [9.286, 0.875, 8.467], [5.247, 9.589, 8.737], [3.435, 6.037, 8.318], [7.79, 3.259, 7.8], [7.786, 9.814, 9.463], [3.612, 0.746, 8.679], [6.439, 0.901, 8.308], [10.614, 3.25, 8.27], [10.663, 3.975, 11.128], [0.706, 5.661, 9.109], [4.984, 3.394, 7.96], [9.174, 5.409, 9.224], [0.841, 1.12, 9.455], [1.119, 7.79, 7.377]], "Si": [[7.664, 4.73, 8.826], [2.351, 0.365, 9.911], [3.823, 2.473, 8.861], [0.345, 7.394, 8.948], [9.274, 2.404, 7.599], [4.985, 5.088, 8.576], [2.506, 5.494, 4.908], [9.513, 6.877, 10.088], [10.607, 4.516, 9.409], [6.292, 2.406, 7.436], [1.347, 3.439, 5.114], [2.596, 6.885, 6.884], [7.82, 0.362, 9.165], [2.273, 5.089, 9.302], [3.916, 8.548, 8.603], [5.003, 11.129, 8.012], [6.224, 9.475, 10.178], [1.336, 0.036, 4.317], [4.02, 6.676, 2.219], [10.833, 0.072, 8.707], [1.305, 8.025, 3.57], [10.648, 5.169, 1.231], [0.536, 9.274, 6.485], [9.149, 9.042, 10.112], [11.046, 5.091, 4.163], [0.919, 2.337, 8.246]]}}, "run_times": ["melt and quenches on learned NEPs in LAMMPS, and an anneal on PET-MAD-S 1.6, 6 runs (112 to 117 atoms): 3,114 to 5,223 s each on 4 vCPUs (AMD EPYC, Intel Xeon).", "r²SCAN+rVV10 relaxation in VASP, 6 runs (112 to 117 atoms): 473 to 1,758 s each on 16 vCPUs (AMD EPYC, Intel Xeon).", "r²SCAN response to a field in VASP, with no result, 3 runs: 85 to 118 s each on 16 vCPUs (AMD EPYC).", "r²SCAN+rVV10 elastic constants in VASP, 6 runs (112 to 117 atoms): 1,174 to 3,823 s each on 16 vCPUs (AMD EPYC).", "HSE06 levels in VASP, 4 runs (112 to 116 atoms): 110 to 753 s each on 16 vCPUs (AMD EPYC, Intel Xeon).", "r²SCAN optical spectrum in VASP, 4 runs (112 to 116 atoms): 414 to 563 s each on 16 vCPUs (AMD EPYC, Intel Xeon).", "r²SCAN response to a field in VASP (112 atoms): 1,799 s on 16 vCPUs (AMD EPYC).", "a step, with no result: 9,985 s on 16 vCPUs (AMD EPYC)."]}